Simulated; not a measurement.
{"formula": "Ti2Ge3Si", "space_group": "C222_1", "property": "dilute substitutional solute", "of": {"solute": "V"}, "method": {"name": "r²SCAN supercell, relaxed in a fixed cell and corrected for its strain", "program": "dft", "known_error": "In pure non-magnetic metals, plain r²SCAN missed 22 measured heats of solution by 0.13 eV on average and up to 0.5, 32 changes of volume by 0.6 Å³ and up to 3.8, with transition metals' the worst, and 18 bindings with a vacancy by 0.07 eV and up to 0.2, and all three heats at saturation were 0.3 to 0.7 eV too high; no compound was checked."}, "notes": ["One atom of V took the place of one of Ti or Si or Ge in a supercell of 48 atoms that repeats every 9.9 Å, and the atoms were relaxed in the fixed cell. Each of five unlike sites was calculated.", "No site between the atoms was calculated. Each relaxation kept its starting symmetry, so a lower form with less would have been missed. Zero-point motion and the entropy of vibrations are left out.", "An element's sites are numbered in the order in which the structure lists them."], "structure": {"cell": {"a": 4.967, "b": 8.526, "c": 8.701}, "sites": [["Ti", "4a", 0.2468, 0, 0], ["Ti", "4b", 0, 0.2484, 0.25], ["Ge", "4b", 0, 0.5824, 0.25], ["Ge", "8c", 0.2443, 0.1661, 0.5032], ["Si", "4b", 0, 0.9156, 0.25]], "relaxed_in": "r²SCAN", "starting_structure": "an ordered model of a disordered alloy, made by putting other elements into a structure from the Materials Project or the Crystallography Open Database and relaxing it with the learned potential PET-OMat"}, "values": {"replaces": "Ti", "site": ["Ti", "4a", 0.2468, 0, 0], "heat_of_solution_from_its_element_eV": -0.63, "chemical_potential_of_the_replaced_atom_for_that_heat_from_its_element_eV": -1.33, "heat_of_solution_at_saturation_eV": 0.39, "change_of_volume_Å3_per_solute_atom": -4.4}, "ground_state": {"method": "r²SCAN", "program": "dft", "energy_above_hull_meV_per_atom": 77, "magnetic_order": "none"}, "notes_on_the_results": {"notes": ["Its heat of solution on Ti1 is −0.63 eV, counted from bcc V (space group Im-3m), so dissolving it gives off heat. That is for the growth of the host that favours the solute most, with a chemical potential, counted from the element at 0 K, of −1.33 eV for Ti, in equilibrium with elemental Ge and solid TiSi from the Materials Project. It would be −0.60 eV on Ti2, 0.73 eV on Si, 0.80 eV on Ge2 and 0.81 eV on Ge1, in the growth that favours each. At saturation the heat on Ti1 is 0.39 eV, with chemical potentials, counted from the elements at 0 K, of −1.01 eV for V and −1.33 eV for Ti, in equilibrium with elemental Ge, solid Ti₅Ge₄ from the Materials Project and solid Ti₂V₃Si₄ from Alexandria. That heat depends on how stable solid Ti₂V₃Si₄ really is, for which only a predicted structure was used. The higher that is, the less dissolves. The host lies 77 meV per atom above its competing phases, which set the chemical potentials. Its own atoms' are on average that much higher, and one element's may be several times that, which would shift the heats.", "Relaxing moves the nearest atoms: 2 Si by 0.04 Å inwards on average; 8 Ge by 0.02 Å inwards on average. By the cell's stress and the host's bulk modulus, each atom of V would shrink the crystal by 4.4 Å³, or 29% of a mean atom's volume. The V has next to no moment."]}, "run_times": {"this_property": ["Choice of a supercell: 3 s on 16 vCPUs (AMD EPYC).", "r²SCAN single point, 13 runs: from 14 s (12 atoms, 864 k-points) to 8.4 min (48 atoms, 6×6×6 k-mesh, spin-polarised) on 16 vCPUs (AMD EPYC), summing to 37 min.", "r²SCAN relaxation in a fixed cell, 17 runs (48 atoms, 3×3×3 k-mesh): from 38 s (4 steps) to 4.3 min (spin-polarised, 6 steps) on 16 vCPUs (AMD EPYC), summing to 27 min.", "Together these used 17 vCPU-hours.", "Its runs, timed or not, include those on the perfect crystal, but not any shared ones behind its elements' energies and its competing phases."]}}